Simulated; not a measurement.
{"material": "amorphous SiO₂/largely crystalline HfO₂ with an oxide layer of 50% Ca and 50% Ce, at 10.9×10¹⁴ cations/cm²", "family": "thinner and thicker dipole layers between amorphous silica and largely crystalline hafnia", "design": {"dopant": "Ca", "codopant": "Ce", "share": 50, "cations": 12}, "added_cations_1e14_per_cm2": {"Ca": 5.44, "Ce": 5.44}, "method": "Learned potentials made this structure. NEP89 quenched the two films, and PET-MAD relaxed them, and then, with every mass set to 25 u, melted the middle of the stack at 5000 K, held it at 3200 K for 4.5 ps, cooled it to 1400 K in 9 ps and then to 100 K, and relaxed it. r²SCAN at 500 eV (PAW, Γ point, dipole correction) then relaxed it for up to 12 steps, towards 0.12 eV/Å. Atoms tagged 0 stayed where the potentials put them, and those tagged 2 moved as one body. The undoped stacks' and crystalline oxides' values were calculated beforehand in the DFT code, with the same PAW files. A threshold shift is the vacuum step of a blank, which is the same stack with a layer of HfO₂, less this stack's. The blank's layer has as many cations as this one. What HSE06 adds to the blank is taken from a blank with eight. No cell was tested for whether bonds still join the silica to the hafnia.", "check_against_measurements": "At this dose the method failed its check. With La, Al and Y, mean shifts from the blank were 0.37 V off, where predicting no shift gives 0.29, though the three came out in the measured order. From the stack with no layer, which wasn't the check's zero, they were 0.20 V off. The measured values were interpolated or scaled from other doses, and the other elements and quantities are unchecked at this one. No measured shift was compared for Ca. No measured shift was compared for Ce.", "limits": "There is no silicon channel, gate metal or fixed charge, and the layer was put at the interface by hand. The potentials have no explicit long-range electrostatics. PET-MAD's energies favour large dipoles more than r²SCAN's do, so it probably exaggerates differences between layers. The slab's free faces can set its gap. The melt's height is fixed by an assumed volume for each oxide, which the added thickness mostly repeats.", "note": "This is one small glass. Its step scatters from glass to glass by 0.6 to 1.2 V, depending on the layer, so only the mean of many is a prediction. A state's shares are as the DFT code divides it among the atoms, and another division would give other shares.", "zero_of_the_shifts": "The blank only adds HfO₂ to HfO₂, which should shift nothing, yet its vacuum step lies 0.41 ± 0.05 V from that of the stack with no layer, for an unknown cause. So the zero of these shifts is unsure by about that much, and those from the blank were mostly more negative than the measured ones.", "threshold_shift_of_all_cells_V": {"mean": -0.842, "standard_error": 0.06, "cells": 122, "mean_from_the_stack_with_no_layer": -0.416}, "r2SCAN": {"vacuum_step_hafnia_less_silica_eV": 0.021, "slab_gap_eV": 0.226, "highest_filled_state_shares": {"O": 0.94, "Si": 0.0, "Hf": 0.04, "Ca": 0.0, "Ce": 0.02}, "lowest_empty_state_shares": {"O": 0.04, "Si": 0.0, "Hf": 0.0, "Ca": 0.0, "Ce": 0.96}, "threshold_shift_V": -2.108, "largest_force_left_eV_per_angstrom": 0.044, "dopants": {"Ca": {"effective_coordination_number": 5.34, "oxygen_bond_angstrom": 2.337, "share_of_its_oxygens_on_Si": 0.47, "share_of_its_oxygens_on_Hf": 0.67}, "Ce": {"effective_coordination_number": 5.51, "oxygen_bond_angstrom": 2.239, "share_of_its_oxygens_on_Si": 0.28, "share_of_its_oxygens_on_Hf": 0.76}}, "Si_O_Si_bridges": 41, "oxygens_on_one_Si": 14, "O_O_bonds": 0}, "structure_from_the_learned_potentials": {"cell_angstrom": [10.5, 10.5, 30.0], "elements": "O O Si O Si O O O O O Si Si O O O O O O O Si O O Si O O O O O Si O O O O Si O Si O Si O O Si O O O Si O O O Si O Si Si Si Si Si O O O O O O O O O Si Si Si Si O Si O Si O O O Hf O O O O O O O Hf Hf O O O O O Hf Hf O O O O O O Hf Hf O O Hf O Hf O O Hf Hf O Hf Hf O O Hf O Hf O O Hf O O O O O O Hf O Hf O O Hf O O O Hf O Hf Hf O O Hf Hf O O O O Ca O Ca Ca O O Ce O O O O O Ce O Ce Ca O Ce O O O Ca Ce Ca Ce O O", "tags": "111011001000011111000100110010101011101010011011010000000011000001111111212212121112222111212211112111111221122112221222212122221122111211222112111111111111111111111111111111", "positions_angstrom": [[2.108, 3.67, 11.794], [10.222, 4.46, 9.382], [1.277, 0.724, 9.161], [2.556, 7.418, 8.587], [2.453, 2.05, 11.732], [8.834, 1.586, 13.403], [2.048, 0.667, 7.76], [3.734, 3.728, 5.826], [1.298, 9.669, 9.664], [0.396, 8.59, 7.542], [4.088, 7.032, 8.237], [5.14, 9.681, 6.708], [4.251, 5.845, 7.149], [1.715, 1.1, 12.79], [6.741, 8.622, 12.672], [4.934, 5.184, 15.743], [0.393, 7.355, 10.034], [0.98, 8.543, 12.532], [7.866, 5.01, 7.437], [4.957, 4.532, 6.511], [5.914, 10.472, 7.909], [8.196, 0.004, 9.237], [1.022, 4.642, 8.4], [4.654, 8.32, 7.447], [6.196, 0.412, 11.536], [6.441, 8.813, 10.039], [7.579, 8.41, 7.738], [7.849, 2.363, 8.177], [5.37, 1.377, 12.579], [9.134, 9.117, 5.666], [2.375, 8.341, 15.013], [1.551, 3.405, 7.488], [6.855, 4.442, 9.748], [1.189, 8.236, 8.89], [7.537, 5.704, 16.92], [0.92, 7.242, 11.612], [4.398, 4.768, 11.089], [7.139, 3.821, 8.257], [5.349, 8.564, 15.052], [9.204, 5.132, 5.294], [2.763, 4.91, 10.978], [6.347, 9.361, 5.632], [3.873, 10.435, 6.034], [2.292, 4.917, 9.41], [6.137, 7.754, 13.877], [7.524, 7.031, 5.551], [6.78, 6.008, 11.557], [8.512, 2.186, 10.778], [2.306, 0.413, 6.176], [4.292, 9.021, 11.687], [7.704, 5.474, 5.889], [7.001, 9.549, 8.732], [0.225, 5.644, 5.682], [2.143, 3.384, 5.946], [7.676, 8.526, 6.113], [5.615, 3.677, 7.728], [6.231, 4.824, 5.482], [2.024, 1.841, 5.443], [5.06, 6.57, 9.441], [10.294, 1.369, 8.966], [0.423, 7.21, 5.226], [0.58, 5.734, 7.276], [1.295, 9.807, 5.511], [1.266, 4.502, 5.117], [0.193, 8.676, 5.951], [8.05, 6.985, 16.1], [5.712, 5.502, 10.471], [8.724, 1.511, 9.301], [10.251, 6.318, 12.31], [8.092, 2.515, 12.341], [2.055, 1.633, 10.206], [5.819, 9.316, 11.469], [9.202, 6.809, 23.048], [6.104, 2.76, 18.645], [7.452, 9.562, 24.821], [5.705, 8.273, 24.442], [3.971, 0.101, 21.314], [2.206, 4.289, 22.858], [7.69, 0.512, 17.278], [3.956, 1.879, 24.88], [3.958, 7.734, 17.146], [0.215, 3.089, 16.08], [9.519, 10.345, 15.396], [9.208, 3.031, 24.446], [0.454, 0.445, 23.347], [5.71, 4.281, 22.861], [0.458, 1.879, 24.875], [9.455, 5.386, 19.208], [0.409, 8.102, 21.102], [9.251, 2.525, 18.954], [9.203, 8.274, 24.44], [0.438, 6.735, 19.614], [3.949, 9.564, 24.816], [7.453, 7.122, 24.868], [1.998, 8.082, 19.085], [3.969, 0.327, 17.081], [3.852, 5.383, 21.121], [7.394, 0.236, 21.182], [7.454, 5.69, 23.342], [9.163, 9.171, 20.807], [5.617, 0.358, 19.206], [9.085, 10.499, 19.289], [5.687, 9.42, 20.746], [0.48, 0.177, 21.112], [2.272, 9.424, 20.771], [3.951, 7.124, 24.868], [3.954, 4.319, 24.814], [0.43, 1.3, 19.357], [9.216, 9.556, 17.306], [0.45, 9.565, 24.812], [3.952, 5.692, 23.342], [3.787, 6.894, 15.332], [5.679, 8.294, 18.976], [7.458, 1.877, 24.883], [3.954, 0.445, 23.354], [0.456, 4.32, 24.809], [5.984, 4.201, 17.084], [5.708, 9.532, 22.863], [2.205, 6.812, 23.044], [5.708, 3.028, 24.448], [2.207, 1.56, 23.06], [7.584, 2.815, 20.858], [5.704, 6.806, 23.052], [0.538, 5.419, 21.219], [2.201, 9.535, 22.858], [9.206, 4.284, 22.858], [2.207, 3.031, 24.444], [5.707, 1.556, 23.066], [3.937, 1.682, 18.706], [7.497, 5.355, 21.149], [9.205, 1.56, 23.062], [7.456, 0.443, 23.355], [0.499, 2.885, 20.848], [7.45, 8.218, 20.857], [3.853, 2.838, 20.419], [2.203, 8.276, 24.437], [7.477, 8.314, 16.895], [7.527, 1.388, 19.402], [0.453, 5.694, 23.336], [7.458, 4.318, 24.816], [9.198, 9.535, 22.861], [9.267, 4.028, 20.645], [2.175, 4.036, 20.642], [0.454, 7.124, 24.864], [5.606, 5.383, 18.808], [4.067, 1.977, 11.811], [2.007, 5.354, 18.991], [2.197, 9.418, 17.174], [0.367, 0.204, 17.569], [10.34, 10.438, 13.227], [6.338, 4.747, 13.808], [1.891, 2.687, 18.711], [9.615, 7.415, 16.083], [5.628, 9.596, 17.085], [7.186, 3.24, 15.745], [7.409, 6.908, 14.561], [3.991, 3.17, 17.263], [9.528, 8.081, 18.876], [4.97, 6.656, 13.584], [3.945, 6.864, 19.204], [8.521, 4.07, 12.586], [1.959, 3.973, 16.894], [3.203, 9.794, 13.399], [2.144, 5.66, 15.547], [8.928, 5.33, 10.926], [6.468, 2.645, 12.643], [3.952, 8.164, 20.891], [4.947, 0.707, 13.934], [7.546, 6.724, 19.131], [5.769, 4.045, 20.649], [0.605, 7.006, 14.511], [8.92, 1.958, 15.795], [2.403, 0.292, 19.264], [2.28, 6.326, 11.635]]}, "structure_after_r2SCAN": {"cell_angstrom": [10.5, 10.5, 30.0], "elements": "O O Si O Si O O O O O Si Si O O O O O O O Si O O Si O O O O O Si O O O O Si O Si O Si O O Si O O O Si O O O Si O Si Si Si Si Si O O O O O O O O O Si Si Si Si O Si O Si O O O Hf O O O O O O O Hf Hf O O O O O Hf Hf O O O O O O Hf Hf O O Hf O Hf O O Hf Hf O Hf Hf O O Hf O Hf O O Hf O O O O O O Hf O Hf O O Hf O O O Hf O Hf Hf O O Hf Hf O O O O Ca O Ca Ca O O Ce O O O O O Ce O Ce Ca O Ce O O O Ca Ce Ca Ce O O", "tags": "111011001000011111000100110010101011101010011011010000000011000001111111212212121112222111212211112111111221122112221222212122221122111211222112111111111111111111111111111111", "positions_angstrom": [[2.179, 3.633, 11.811], [10.212, 4.446, 9.364], [1.269, 0.721, 9.151], [2.556, 7.418, 8.587], [2.52, 2.011, 11.699], [8.918, 1.531, 13.339], [2.048, 0.667, 7.76], [3.734, 3.728, 5.826], [1.287, 9.668, 9.665], [0.396, 8.59, 7.542], [4.088, 7.032, 8.237], [5.14, 9.681, 6.708], [4.251, 5.845, 7.149], [1.821, 1.045, 12.763], [6.878, 8.566, 12.595], [5.152, 5.057, 15.711], [0.406, 7.328, 10.02], [1.042, 8.471, 12.512], [7.866, 5.01, 7.437], [4.957, 4.532, 6.511], [5.914, 10.472, 7.909], [8.207, -0.007, 9.222], [1.022, 4.642, 8.4], [4.654, 8.32, 7.447], [6.26, 0.365, 11.501], [6.455, 8.776, 10.012], [7.579, 8.41, 7.738], [7.849, 2.363, 8.177], [5.409, 1.355, 12.498], [9.134, 9.117, 5.666], [2.581, 8.168, 14.958], [1.551, 3.405, 7.488], [6.866, 4.428, 9.746], [1.189, 8.236, 8.89], [7.798, 5.479, 16.728], [0.961, 7.188, 11.584], [4.434, 4.739, 11.053], [7.139, 3.821, 8.257], [5.557, 8.453, 14.968], [9.204, 5.132, 5.294], [2.8, 4.868, 10.969], [6.347, 9.361, 5.632], [3.873, 10.435, 6.034], [2.288, 4.901, 9.414], [6.319, 7.645, 13.789], [7.524, 7.031, 5.551], [6.849, 6.021, 11.487], [8.538, 2.178, 10.743], [2.306, 0.413, 6.176], [4.374, 8.959, 11.713], [7.704, 5.474, 5.889], [7.001, 9.549, 8.732], [0.225, 5.644, 5.682], [2.143, 3.384, 5.946], [7.676, 8.526, 6.113], [5.615, 3.677, 7.728], [6.231, 4.824, 5.482], [2.024, 1.841, 5.443], [5.074, 6.564, 9.43], [10.292, 1.357, 8.922], [0.423, 7.21, 5.226], [0.58, 5.734, 7.276], [1.295, 9.807, 5.511], [1.266, 4.502, 5.117], [0.193, 8.676, 5.951], [8.272, 6.804, 15.968], [5.73, 5.497, 10.453], [8.73, 1.501, 9.277], [10.305, 6.239, 12.264], [8.148, 2.469, 12.315], [2.028, 1.648, 10.188], [5.889, 9.27, 11.464], [9.484, 6.527, 22.946], [6.356, 2.495, 18.532], [7.734, 9.28, 24.72], [5.987, 7.991, 24.34], [4.248, -0.16, 21.199], [2.488, 4.007, 22.756], [7.938, 0.284, 17.205], [4.238, 1.597, 24.778], [4.224, 7.582, 17.068], [0.424, 2.923, 15.948], [9.666, 10.22, 15.281], [9.49, 2.748, 24.344], [0.736, 0.163, 23.245], [5.992, 3.999, 22.759], [0.74, 1.597, 24.773], [9.742, 5.123, 19.092], [0.681, 7.824, 21.01], [9.512, 2.264, 18.809], [9.485, 7.992, 24.338], [0.714, 6.483, 19.517], [4.231, 9.281, 24.714], [7.735, 6.839, 24.766], [2.272, 7.821, 18.992], [4.218, 0.124, 16.969], [4.127, 5.121, 21.011], [7.665, -0.034, 21.066], [7.736, 5.408, 23.24], [9.446, 8.908, 20.711], [5.866, 0.096, 19.103], [9.361, 10.243, 19.178], [5.962, 9.151, 20.658], [0.745, -0.093, 21.002], [2.549, 9.16, 20.678], [4.233, 6.841, 24.766], [4.236, 4.036, 24.712], [0.691, 1.034, 19.248], [9.467, 9.33, 17.208], [0.731, 9.282, 24.71], [4.234, 5.41, 23.24], [4.014, 6.746, 15.273], [5.955, 8.02, 18.9], [7.74, 1.595, 24.781], [4.236, 0.163, 23.252], [0.738, 4.038, 24.707], [6.173, 3.967, 17.013], [5.99, 9.25, 22.761], [2.486, 6.529, 22.942], [5.99, 2.745, 24.346], [2.489, 1.277, 22.958], [7.871, 2.549, 20.742], [5.986, 6.523, 22.95], [0.813, 5.148, 21.111], [2.483, 9.253, 22.756], [9.488, 4.002, 22.756], [2.489, 2.749, 24.342], [5.989, 1.274, 22.964], [4.183, 1.445, 18.583], [7.789, 5.08, 21.029], [9.486, 1.278, 22.96], [7.737, 0.16, 23.253], [0.788, 2.614, 20.69], [7.743, 7.948, 20.764], [4.093, 2.595, 20.287], [2.485, 7.993, 24.335], [7.709, 8.098, 16.811], [7.79, 1.128, 19.304], [0.735, 5.412, 23.234], [7.74, 4.036, 24.714], [9.48, 9.252, 22.759], [9.54, 3.768, 20.537], [2.452, 3.793, 20.573], [0.736, 6.842, 24.762], [5.903, 5.132, 18.72], [4.137, 1.94, 11.663], [2.286, 5.086, 18.885], [2.458, 9.2, 17.123], [0.613, -0.036, 17.416], [10.416, 10.366, 13.149], [6.514, 4.634, 13.856], [2.141, 2.388, 18.493], [9.83, 7.267, 15.943], [5.876, 9.353, 17.067], [7.345, 3.024, 15.635], [7.616, 6.804, 14.43], [4.256, 2.991, 17.167], [9.818, 7.831, 18.75], [5.17, 6.522, 13.506], [4.209, 6.59, 19.112], [8.569, 4.036, 12.545], [2.181, 3.744, 16.788], [3.286, 9.735, 13.427], [2.38, 5.497, 15.504], [8.928, 5.332, 10.907], [6.526, 2.603, 12.59], [4.218, 7.892, 20.794], [4.944, 0.717, 13.848], [7.835, 6.47, 19.028], [6.043, 3.779, 20.563], [0.86, 6.833, 14.454], [9.103, 1.779, 15.778], [2.656, 0.036, 19.165], [2.323, 6.284, 11.627]]}, "run_times": ["melt and quench of 2 cells with the learned potential PET-MAD, 64 runs (174 atoms): 2,897 to 6,172 s each on 4 vCPUs (AMD EPYC, Intel Xeon).", "r²SCAN relaxation, 128 runs (174 atoms): 492 to 6,508 s each on 16 vCPUs (AMD EPYC, Intel Xeon).", "HSE06 single point, 3 runs (174 atoms): 1,021 to 1,399 s each on 16 vCPUs (Intel Xeon)."]}